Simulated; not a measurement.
{"film": "amorphous Zn₂SiO₄", "guest": "Nb", "charge": "+4", "method": "Plane-wave PAW DFT in our DFT code, at Γ, in fixed periodic cells with one added atom of the guest. Many starts were proposed by a learned potential, and r²SCAN found every structure here, with a cutoff of 330 eV, coarse grids and a held total spin. Energies are single points at those structures, with a free spin and the program's search for lower electronic states, in r²SCAN, r²SCAN+rVV10 and PBEsol at 570 eV, and in HSE06 and DD-PBE0 at 510 eV. (The cutoffs are smooth, and the program's warnings quote their upper ends, 10% higher.) Another method may prefer another site, spin or path than r²SCAN's. DD-PBE0 is PBE0 with 1/ε∞ of exact exchange, here 0.32. A full shell with a wide gap was tested for a magnetic state only in r²SCAN. There is no spin–orbit coupling, and no thermal or zero-point term. A cell's highest filled and lowest empty Kohn–Sham levels are given where they lie at the guest, shifted for its images, which can put them outside the gap.", "cells": "The film is modelled by 5 periodic cells, with no surface, which were chosen from 8 for a low energy and a wide gap. They were quenched from the melt, with springs to keep hot anions from pairing: 5 by the learned potential NEP89, under 1 GPa, at a median of about 8 K/ps. The learned potential PET-MAD-S 1.6 then annealed each briefly and kept whichever of 320 or more local disturbances lowered it, and r²SCAN+rVV10 relaxed it to zero stress. This record uses 2 of them.", "check_against_measurements": "This film and charge haven't been checked. In the method's main check, which it missed, singly charged ions' barriers in SiO₂ and As₂Se₃ were about a quarter too low. Six looser comparisons were from 56% too low to 31% too high, and four disputed or doubtful measurements were missed by factors of 2 to 9.", "known_errors": "Cells' barriers scatter by a median 21% of their mean. A missed chain leaves a barrier too high, and a missed site too low. Searched twice as hard from another seed, 11 barriers under 2.8 eV moved by a mean of 7% (37% at worst). Higher ones are usually too high: 11 moved by a mean of 12% (39% at worst), mostly downwards. The RPA, at r²SCAN's structures, differed from 113 full shells' barriers by a mean of 4%, and VASP's r²SCAN from 14 barriers by 1%. In cells four times as large, 9 barriers at charge +1 moved by a mean of 1.4%, and 3 other saddles weren't found again. Real films have rarer and deeper traps, and other defects, than a few small cells do.", "film_alone": {"atoms_in_a_cell": {"O": 64, "Si": 16, "Zn": 32}, "density_g_per_cm3": 4.56, "r²SCAN_permittivity_at_Γ_as_a_median_of_three_cells": {"static": 9.92, "optical": 3.15}, "gap_at_Γ_eV": {"r²SCAN": 2.85, "r²SCAN+rVV10": 2.79, "PBEsol": 2.27, "HSE06": 4.15, "DD-PBE0": 5.62}}, "definitions": "A cell's barrier is the highest top on the lowest chain of hops found that takes the guest from its lowest site to a site at least 10 Å away, and counts from the lowest site. The search, in r²SCAN, pulled the guest from the low sites in many directions, ran elastic bands between some of them, converged the saddles that mattered, and relaxed to both sides of each. The other methods were run only at the first site and r²SCAN's one or two highest tops, so they can miss their own highest. It's that atom's own barrier, with no field and no other defect. The charge is the whole cell's, and the barrier has no correction for its images. The film's strain energy is that of its atoms as they stand, with the guest taken away, over the untouched film. Its lasting change compares the last site with the first, each emptied and relaxed. Two of the film's atoms count as bonded up to 0.33 Å over their covalent radii's sum, unless both are Si, Ge, B or P and they share two or more N, O or C neighbours. A bond is listed as broken or made only if their distance also changes by over 0.5 Å, and a metal's contacts with metals, Si or Ge aren't listed.", "mean_barrier_eV": {"r²SCAN": 4.79, "r²SCAN+rVV10": 4.8, "PBEsol": 4.68, "HSE06": 4.69, "DD-PBE0": 4.69}, "methods_spread_percent_of_r²SCAN's": 3, "methods_agree_on_the_cells'_order": false, "rates": {"about": "log₁₀ of the rate a second of such a move, from each method's mean barrier, with an assumed prefactor of 10¹³ a second, no field, and the film and the charge unchanged. An error of 0.2 eV is 1.5 powers of ten at 400 °C.", "100 °C": {"r²SCAN": -51.7, "r²SCAN+rVV10": -51.8, "PBEsol": -50.2, "HSE06": -50.3, "DD-PBE0": -50.3, "r²SCAN's_slowest_and_fastest_cells": [-52.3, -51.0]}, "400 °C": {"r²SCAN": -22.9, "r²SCAN+rVV10": -22.9, "PBEsol": -22.0, "HSE06": -22.1, "DD-PBE0": -22.1, "r²SCAN's_slowest_and_fastest_cells": [-23.2, -22.5]}}, "by_cell": {"cell 1": {"search": "5 paths that a learned potential proposed, 349 pulls and 16 bands met 331 sites and 29 converged saddles, in 23,548 force calls, of which the last 5,171 gained little or nothing.", "barrier_eV": {"r²SCAN": 4.74, "r²SCAN+rVV10": 4.71, "PBEsol": 4.52, "HSE06": 4.93, "DD-PBE0": 5.04}, "r²SCAN": {"lowest_site": {"film's_bonds_changed": {"broken": {"Zn–O": 30}, "made": {"Zn–O": 25}}, "neighbours_Å": "O 2.03, O 2.05, O 2.07, O 2.08, O 2.12, O 2.26", "guest's_Bader_charge_e": 2.59, "cell's_moment_μB": 1.0, "guest's_Hirshfeld_moment_μB": 0.81, "highest_filled_level": {"over_the_film's_valence_edge_eV": 0.78, "share_on_the_guest": 0.68}, "film's_strain_energy_eV": 8.86, "atoms_within_3.6_Å_of_the_guest_xyz": "O 0.26 1.37 -1.47; O -0.43 -0.98 -1.75; O -1.71 -0.79 0.86; O 1.04 1.18 1.35; O 1.91 -0.84 -0.39; O -1.52 1.65 0.31; Zn -0.23 2.84 1.11; O 1.27 -2.26 1.78; Zn -0.70 0.44 -3.10; Zn -2.78 0.87 1.54; Si 1.60 1.98 -2.16; Si 3.20 -0.11 -1.06; Si 0.23 -2.28 -2.52; Zn -2.46 2.09 -1.31; Si -2.54 -2.20 1.03; Zn 2.00 -2.93 -0.10; Si 2.15 1.31 2.55; O 2.65 0.76 -2.30"}, "highest_top": {"distance_from_the_lowest_site_Å": 8.0, "film's_bonds_changed_since_then": {"broken": {"Zn–O": 25}, "made": {"Zn–O": 27}}, "neighbours_Å": "O 1.98, O 2.00, O 2.09, O 2.14, O 2.38, O 2.46, O 2.61", "guest's_Bader_charge_e": 2.55, "cell's_moment_μB": 1.0, "guest's_Hirshfeld_moment_μB": 0.84, "highest_filled_level": {"over_the_film's_valence_edge_eV": 0.43, "share_on_the_guest": 0.7}, "film's_strain_energy_eV": 11.15, "atoms_within_3.6_Å_of_the_guest_xyz": "O 0.08 1.69 -1.03; O -0.68 -1.87 -0.19; O 1.66 -0.92 0.88; O 0.67 1.12 1.70; O -2.05 0.25 1.20; O -0.92 -0.22 -2.27; O 1.80 -0.56 -1.81; Si 1.45 -0.19 2.37; Si -0.70 1.38 -2.46; O 0.26 -1.11 2.94; Zn 0.54 -1.60 -2.95; Si -0.17 -3.37 -0.61; Zn 1.47 3.02 -1.02; Zn -2.61 -2.42 -0.02; Zn 0.24 2.94 2.04"}, "hops": [{"top_eV": 4.28, "top_is": "the highest point of a pull or a band, as no saddle converged", "neighbours_at_the_top_Å": "O 1.95, O 1.97, O 2.07, O 2.15, O 2.23, O 2.29", "next_site_eV": 1.68, "neighbours_there_Å": "O 2.01, O 2.02, O 2.03, O 2.03, O 2.21, O 2.24, O 2.73", "guest_moves_Å": 2.5, "film's_largest_move_Å": 3.2, "lesser_sites_passed": 2}, {"top_eV": 4.13, "neighbours_at_the_top_Å": "O 1.90, O 1.92, O 1.96, O 2.18, Zn 3.26", "next_site_eV": 0.5, "neighbours_there_Å": "O 1.96, O 2.02, O 2.06, O 2.07, O 2.12, O 2.27, O 2.62", "guest_moves_Å": 2.9, "film's_largest_move_Å": 1.3, "lesser_sites_passed": 1}, {"top_eV": 3.85, "top_is": "the highest point of a pull or a band, as no saddle converged", "neighbours_at_the_top_Å": "O 1.91, O 2.02, O 2.04, O 2.09, O 2.27, O 2.36, O 2.60", "next_site_eV": 1.16, "neighbours_there_Å": "O 1.82, O 2.05, O 2.13, O 2.20, O 2.27, O 2.56, O 2.68", "guest_moves_Å": 2.1, "film's_largest_move_Å": 1.9}, {"top_eV": 3.83, "top_is": "the highest point of a pull or a band, as no saddle converged", "neighbours_at_the_top_Å": "O 1.98, O 2.03, O 2.05, O 2.05, O 2.13, O 2.38", "next_site_eV": 1.75, "neighbours_there_Å": "O 1.98, O 1.99, O 2.03, O 2.14, O 2.14, O 2.20", "guest_moves_Å": 2.1, "film's_largest_move_Å": 1.6}, {"top_eV": 4.74, "neighbours_at_the_top_Å": "O 1.98, O 2.00, O 2.09, O 2.14, O 2.38, O 2.46, O 2.61", "next_site_eV": 2.62, "neighbours_there_Å": "O 1.87, O 2.03, O 2.06, O 2.10, O 2.29", "guest_moves_Å": 3.4, "film's_largest_move_Å": 3.1, "lesser_sites_passed": 5}, {"top_eV": 4.48, "top_is": "the highest point of a pull or a band, as no saddle converged", "neighbours_at_the_top_Å": "O 1.98, O 2.04, O 2.13, O 2.18, O 2.34, O 2.68, O 2.79", "next_site_eV": 0.56, "neighbours_there_Å": "O 1.97, O 2.08, O 2.15, O 2.16, O 2.18, O 2.51, O 2.54", "guest_moves_Å": 2.0, "film's_largest_move_Å": 2.8, "lesser_sites_passed": 2}], "film's_bonds_changed_at_the_end": {"broken": {"Zn–O": 22}, "made": {"Zn–O": 24}}, "lasting_change_in_the_film_eV": -1.19}}, "cell 2": {"search": "12 paths that a learned potential proposed, 515 pulls and 19 bands met 513 sites and 69 converged saddles, in 37,836 force calls, of which the last 2,090 gained little or nothing. It had gone on from a lower site that was found after it first ended.", "barrier_eV": {"r²SCAN+rVV10": 4.88, "HSE06": 4.44, "DD-PBE0": 4.33}, "r²SCAN": {"lowest_site": {"film's_bonds_changed": {"broken": {"Zn–O": 35}, "made": {"Zn–O": 29}}, "neighbours_Å": "O 1.93, O 1.95, O 1.99, O 2.01, O 2.09, O 2.11", "guest's_Bader_charge_e": 2.84, "cell's_moment_μB": 1.0, "guest's_Hirshfeld_moment_μB": 0.11, "film's_strain_energy_eV": 11.53, "atoms_within_3.6_Å_of_the_guest_xyz": "O -0.10 -1.33 1.39; O 1.73 0.46 0.77; O -1.89 0.42 0.46; O 0.88 -1.38 -1.17; O -0.05 2.05 -0.40; O -1.09 -0.20 -1.80; Si 0.08 -1.05 -2.62; Zn -2.64 -0.90 -0.82; Zn -2.06 2.23 -0.53; Si 3.20 0.26 0.00; Si 1.07 -2.01 2.36; O -0.85 0.46 3.13; Zn 1.25 1.00 2.98; Zn -2.55 0.18 2.29; O 3.07 0.91 -1.47; Si 0.93 3.38 -0.47; O 1.00 0.00 -3.42"}, "highest_top": {"distance_from_the_lowest_site_Å": 9.9, "film's_bonds_changed_since_then": {"broken": {"Zn–O": 28}, "made": {"Zn–O": 30, "Si–O": 1}}, "neighbours_Å": "O 2.07, O 2.08, O 2.11, O 2.12, O 2.18, O 2.27, O 2.29, O 2.71", "guest's_Bader_charge_e": 2.47, "cell's_moment_μB": 1.0, "guest's_Hirshfeld_moment_μB": 0.75, "highest_filled_level": {"over_the_film's_valence_edge_eV": 0.55, "share_on_the_guest": 0.61}, "film's_strain_energy_eV": 10.91, "atoms_within_3.6_Å_of_the_guest_xyz": "O 1.92 0.50 0.57; O -0.60 1.77 0.91; O -1.61 0.49 -1.28; O 0.33 -1.34 1.62; O -0.81 -2.01 -0.24; O 1.55 -1.17 -1.17; O 1.09 1.11 -1.68; Si 2.38 0.29 -0.97; O -2.06 -0.47 1.69; Si -1.42 -1.94 1.43; Zn 1.21 -2.55 0.23; Zn 0.06 -0.13 -2.88; Zn -2.36 1.46 1.59; Si 0.09 3.23 1.16; Si -3.01 -0.11 -1.86"}, "hops": [{"top_eV": 4.25, "neighbours_at_the_top_Å": "O 1.89, O 1.91, O 2.09, O 2.10, O 2.63", "next_site_eV": 0.78, "neighbours_there_Å": "O 1.94, O 2.04, O 2.10, O 2.11, O 2.15, O 2.60", "guest_moves_Å": 4.2, "film's_largest_move_Å": 3.9, "lesser_sites_passed": 11}, {"top_eV": 3.43, "neighbours_at_the_top_Å": "O 1.90, O 1.98, O 2.00, O 2.04, O 2.78", "next_site_eV": 1.4, "neighbours_there_Å": "O 1.83, O 1.91, O 1.92, O 1.98, O 2.04", "guest_moves_Å": 2.4, "film's_largest_move_Å": 2.7, "lesser_sites_passed": 5}, {"top_eV": 4.33, "top_is": "the highest point of a pull or a band, as no saddle converged", "neighbours_at_the_top_Å": "O 1.92, O 2.05, O 2.06, O 2.07, O 2.10, O 2.12", "next_site_eV": 1.24, "neighbours_there_Å": "O 1.84, O 1.96, O 2.02, O 2.15, O 2.15, O 2.18, O 2.39", "guest_moves_Å": 3.4, "film's_largest_move_Å": 3.0, "lesser_sites_passed": 5}, {"top_eV": 4.4, "top_is": "the highest point of a pull or a band, as no saddle converged", "neighbours_at_the_top_Å": "O 1.91, O 2.06, O 2.07, O 2.07, O 2.13, O 2.72, O 2.83", "next_site_eV": 1.66, "neighbours_there_Å": "O 1.88, O 2.02, O 2.08, O 2.11, O 2.15, O 2.31", "guest_moves_Å": 0.4, "film's_largest_move_Å": 2.6, "lesser_sites_passed": 3}, {"top_is": "the highest point of a pull or a band, as no saddle converged", "neighbours_at_the_top_Å": "O 2.07, O 2.08, O 2.11, O 2.12, O 2.18, O 2.27, O 2.29, O 2.71", "next_site_eV": 2.46, "neighbours_there_Å": "O 2.09, O 2.12, O 2.13, O 2.20, O 2.28, O 2.30, O 2.32, O 2.32", "guest_moves_Å": 2.7, "film's_largest_move_Å": 2.5, "lesser_sites_passed": 2}, {"top_eV": 4.7, "top_is": "the highest point of a pull or a band, as no saddle converged", "neighbours_at_the_top_Å": "O 2.02, O 2.07, O 2.07, O 2.14, O 2.18, O 2.27, O 2.30", "next_site_eV": 3.26, "neighbours_there_Å": "O 1.95, O 1.98, O 2.11, O 2.19, O 2.39, O 2.40", "guest_moves_Å": 2.4, "film's_largest_move_Å": 2.2, "lesser_sites_passed": 2}], "film's_bonds_changed_at_the_end": {"broken": {"Zn–O": 28}, "made": {"Zn–O": 31}}, "lasting_change_in_the_film_eV": -0.83}}}, "doubts": ["Some of these results are doubtful; see the notes after them."], "notes_on_the_results": {"doubts": ["At the lowest site in cell 2, in r²SCAN, r²SCAN+rVV10 and PBEsol, an electron lies in the film, away from the guest.", "At the lowest site in cell 2, the program questions the state or energy in HSE06 (gap_may_close).", "The highest top in cell 2 is the highest point of a pull or a band, as no saddle converged, so it's rough, and more often too high than too low.", "In the single step over the highest top in cell 2, one of the film's atoms moves 1.4 Å, and the guest only 0.2 Å. That may be what frees the guest, or a lower chain may avoid it."]}, "run_times": ["further relaxations at one charge, in r²SCAN at the searches' cutoff, in our DFT code, 2 runs (113 atoms): 151 to 189 s each on one H100.", "a stretch of the search for hops, in r²SCAN at the searches' cutoff, in our DFT code, 7 runs (113 atoms): 608 to 3,027 s each on one H100.", "searches for saddles and their ends with a learned potential, and not DFT, 6 runs (113 atoms): 508 to 861 s each on one shared H100.", "saddles from proposed paths, in r²SCAN at the searches' cutoff, in our DFT code, 3 runs (113 atoms): 239 to 501 s each on one H100.", "bands that could complete a lower chain, in r²SCAN at the searches' cutoff, in our DFT code (113 atoms): 72 s on one H100.", "single points in r²SCAN, with the search for lower states, in our DFT code, 9 runs (112 to 113 atoms): 112 to 1,804 s each on 8 vCPUs (AMD EPYC 9755).", "single points in r²SCAN, then r²SCAN+rVV10, then PBEsol, with the search for lower states, in our DFT code, 5 runs (113 atoms): 214 to 339 s each on 8 vCPUs (AMD EPYC 9755).", "single points in HSE06, then DD-PBE0, with the search for lower states, in our DFT code, 5 runs (113 atoms): 26 to 48 s each on one H100.", "relaxations of the film with the guest taken out, in r²SCAN at the searches' cutoff, in our DFT code, 3 runs (112 atoms): 431 to 535 s each on 4 vCPUs (AMD EPYC 9755)."]}